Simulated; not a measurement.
{"formula": "ScHfNi2", "space_group": "Fm-3m", "property": "plasma frequency and Fermi velocity", "method": {"name": "r²SCAN", "program": "The DFT code and BoltzTraP2 26.3.1", "known_error": "In our tests on 28 metals, its plasma frequencies missed the measured ones by 13% in the median and were mostly too high, most of all in the magnets Fe and FeSn, at 1.7 and 2.6 times the measured."}, "notes": ["BoltzTraP2 interpolated the bands from 286 irreducible k-points. The sums over the Fermi surface are at 300 K, without spin–orbit coupling. The plasma frequency is Drude's, unscreened. All electrons are taken to have one mean free path λ, which isn't calculated. Correlations that make electrons heavier are left out."], "structure": {"cell": {"a": 6.306}, "sites": [["Sc", "4a", 0, 0, 0], ["Hf", "4b", 0.5, 0.5, 0.5], ["Ni", "8c", 0.25, 0.25, 0.25]], "relaxed_in": "r²SCAN", "starting_structure": "a calculated one from the Alexandria database"}, "values": {"plasma_frequency_eV": 5.8, "rms_fermi_velocity_1e5_m_per_s": 5.02, "resistivity_times_mean_free_path_1e-16_ohm_m2": 7.63}, "ground_state": {"method": "r²SCAN", "program": "dft", "energy_above_hull_meV_per_atom": 54, "magnetic_order": "none"}, "notes_on_the_results": {"notes": ["On their own k-mesh, these sums have 0.80 states per eV and atom at the Fermi level.", "The remaining notes are on the crystal's structure and ground state.", "Another structure of this formula, one from Alexandria in space group Amm2, lies 38 meV per atom below the crystal."]}, "run_times": {"this_property": ["r²SCAN single point with band energies, 5 runs (4 atoms, 9×9×9 k-mesh): from 10 s (bands at 286 k-points) to 20 s (bands at 320 k-points) on 4 vCPUs (Intel Xeon), summing to 68 s.", "BoltzTraP2, band interpolation and Boltzmann transport, 3 runs (4 atoms, 4 bands): from 7 s (120 irreducible k-points) to 8 s (56 irreducible k-points) on 4 vCPUs (AMD EPYC), summing to 22 s.", "Together these used 6.0 vCPU-minutes."]}}